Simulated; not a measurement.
{"formula": "Cu4NiGe2S7", "space_group": "C2", "property": "relaxed structure and formation energy", "method": {"name": "r²SCAN", "program": "dft", "known_error": "On magnetic metals in our tests, it missed measured formation enthalpies by 0.08 eV per atom and volumes by 2% on average. Its competing phases and elements may have used one too. Put on one zero, their energies agreed within 0.13 meV per atom in nine of ten, but about one magnetic run in fifty ended in another state."}, "notes": ["A learned potential took the relaxation's first steps, and DFT finished it. No distortion of lower symmetry was looked for, except any that an order of spins or orbitals brings, so the crystal may be unstable against one.", "The hull is built from a list of measured and predicted phases of these elements, in the same method. Most of those were relaxed by a learned potential and then loosely by DFT, which in a few left the potential's cell as it was.", "In our tests the cohesive energies of 22 transition metals missed by 0.4 eV per atom on average, and a compound carries its elements' errors in proportion.", "A label such as Cu1 counts that element's sites, in the structure's order.", "Our list of phases has no other structure of this formula, so none was compared.", "r²SCAN can give a metal moments that are too large, or that the real one lacks, and can choose the wrong order."], "caution": "Some of these results are doubtful; see the notes after them.", "values": {"formation_energy_eV_per_atom": -0.424, "energy_above_hull_meV_per_atom": 9, "cohesive_energy_eV_per_atom": 3.9, "band_gap_eV": 0.0, "states_at_fermi_level_per_eV_per_atom": 0.05, "unenhanced_sommerfeld_coefficient_mJ_per_K2_per_mol_of_atoms": 0.11, "density_g_per_cm3": 4.49, "volume_Å3_per_atom": 18.02, "magnetic_order": "antiferromagnetic", "kind_of_order_is_decided_in_this_method": true, "net_moment_μB_per_formula_unit": 0.0, "dimensions_of_bonding": 3, "is_polar": true, "nearest_neighbours_Å": {"Ge–S": 2.22, "Cu–S": 2.26, "Ni–S": 2.26}, "neighbours": {"Cu1 and Cu2": "4 S at 2.26 to 2.31 Å [CuS₄ tetrahedron, angles 106 to 114°]", "Ni": "4 S (2 at 2.26 and 2 at 2.27 Å) [NiS₄ tetrahedron, angles 103 to 121°]", "Ge": "4 S at 2.22 to 2.33 Å [GeS₄ tetrahedron, angles 106 to 114°]", "S1": "2 Cu at 2.31 Å and 2 Ge at 2.33 Å", "S2 and S3": "1 Ge at 2.25 to 2.26 Å, 2 Cu at 2.26 to 2.30 Å and 1 Ni at 2.26 to 2.27 Å", "S4": "1 Ge at 2.22 Å and 3 Cu (1 at 2.27, 1 at 2.28 and 1 at 2.29 Å)"}, "shortest_distances_of_other_pairs_Å": {"Cu–Ni": 3.5, "Cu–Ge": 3.59, "Ni–Ge": 3.66, "Cu–Cu": 3.67, "Ge–Ge": 3.82}, "lowest_mixture_of_other_formulas": [{"formula": "Cu5Ge2S7", "space_group": "C2", "share_of_atoms": 0.8, "formation_energy_eV_per_atom": -0.427, "structure_is_by_analogy": true}, {"formula": "Ni3S4", "space_group": "Fd-3m", "share_of_atoms": 0.114, "formation_energy_eV_per_atom": -0.484, "structure_is_from": "the Materials Project"}, {"formula": "NiGeS", "space_group": "Pmn2_1", "share_of_atoms": 0.067, "formation_energy_eV_per_atom": -0.418, "structure_is_from": "our own calculations"}, {"formula": "GeS2", "space_group": "P2_1/c", "share_of_atoms": 0.018, "formation_energy_eV_per_atom": -0.402, "structure_is_from": "the Materials Project"}], "energy_above_that_mixture_meV_per_atom": 9}, "measured": ["Measured: density 4.44 g/cm³ (monoclinic, calculated from X-ray cell)."], "structure": {"cell": {"a": 11.815, "b": 5.215, "c": 8.293, "beta": 99.03}, "sites": [["Cu", "4c", 0.14, 0, 0.4286], ["Cu", "4c", 0.2041, 0.4964, 0.1426], ["Ni", "2a", 0, 0.9634, 0], ["Ge", "4c", 0.0776, 0.4752, 0.72], ["S", "2b", 0, 0.7328, 0.5], ["S", "4c", 0.0651, 0.2351, 0.2079], ["S", "4c", 0.1485, 0.7489, 0.921], ["S", "4c", 0.2182, 0.2456, 0.6427]], "relaxed_in": "r²SCAN", "before_relaxation": {"source": "a calculated one from the Materials Project", "space_group": "C2", "cell": {"a": 11.703, "b": 5.304, "c": 8.348, "beta": 98.66}, "sites": [["Cu", "4c", 0.1413, 0, 0.4315], ["Cu", "4c", 0.2102, 0.4856, 0.1391], ["Ni", "2a", 0, 0.9805, 0], ["Ge", "4c", 0.0748, 0.4739, 0.7212], ["S", "2b", 0, 0.7323, 0.5], ["S", "4c", 0.0689, 0.228, 0.208], ["S", "4c", 0.1412, 0.7429, 0.9267], ["S", "4c", 0.219, 0.2409, 0.6458]]}}, "notes_on_the_results": {"notes": ["The states at the Fermi level are averaged over about 0.1 eV. Its bands overlap so little that this average may be what gives it most of them, so they and the Sommerfeld coefficient are only rough.", "Through its 4 S, Cu1 shares corners with 6 Cu (Cu–S–Cu 106 to 111°), 1 Ni and 5 Ge. Through its 4 S, Cu2 shares corners with 5 Cu (Cu–S–Cu 108 to 112°), 3 Ni and 4 Ge. Through its 4 S, Ni shares corners with 8 Cu and 4 Ge. Through its 4 S, Ge shares corners with 9 Cu, 2 Ni and 1 Ge (Ge–S–Ge 110°).", "The formation energy is relative to fcc Cu, ferromagnetic fcc Ni, diamond Ge and orthorhombic S₈.", "The relaxed crystal is itself among the listed phases, one from the Materials Project, and the Materials Project or the COD lists a sample in its space group.", "Any gap is under 0.05 eV, as the valence and conduction bands touch or nearly do.", "Its bands, in r²SCAN, touch or overlap only slightly, and that functional can close a real gap."]}, "run_times": {"relaxation_and_ground_state": ["r²SCAN single point (14 atoms, 50 k-points, spin-polarised): 49 s on 4 vCPUs (AMD EPYC).", "r²SCAN single point, 13 runs: from 13 s (14 atoms, 200 k-points, light settings) to 1.7 min (28 atoms, 120 k-points, spin-polarised, light settings) on 16 vCPUs (AMD EPYC), summing to 11 min.", "r²SCAN relaxation (14 atoms, 180 k-points, spin-polarised, 6 steps): 55 s on 16 vCPUs (AMD EPYC).", "r²SCAN single point with band energies, 2 runs (28 atoms, 200 k-points, spin-polarised): 1.9 min (bands at 25 k-points) and 3.8 min (bands at 140 k-points) on 16 vCPUs (AMD EPYC).", "Together these used 4.7 vCPU-hours."]}}